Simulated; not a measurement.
{"formula": "NbWFe4", "space_group": "F-43m", "property": "plasma frequency and Fermi velocity", "method": {"name": "r²SCAN", "program": "The DFT code and BoltzTraP2 26.3.1", "known_error": "In our tests on 28 metals, its plasma frequencies missed the measured ones by 13% in the median and were mostly too high, most of all in the magnets Fe and FeSn, at 1.7 and 2.6 times the measured."}, "notes": ["BoltzTraP2 interpolated the bands from 104 irreducible k-points. The sums over the Fermi surface are at 300 K, without spin–orbit coupling. The plasma frequency is Drude's, unscreened. All electrons are taken to have one mean free path λ, which isn't calculated. Correlations that make electrons heavier are left out.", "These are the figures of the magnetic order that is given, and can change much with that order.", "The remaining notes are on the crystal's structure and ground state.", "r²SCAN puts the magnetic metals Cr, Fe and Co too low in energy beside many of their compounds, so one that has been made can seem unstable, most of all where that element is among its competing phases.", "r²SCAN can give a metal moments that are too large, or that the real one lacks, and can choose the wrong order."], "structure": {"cell": {"a": 6.824}, "sites": [["Nb", "4a", 0, 0, 0], ["W", "4c", 0.25, 0.25, 0.25], ["Fe", "16e", 0.6247, 0.6247, 0.6247]], "relaxed_in": "r²SCAN", "starting_structure": "a calculated one from the Alexandria database"}, "values": {"plasma_frequency_eV": 3.49, "rms_fermi_velocity_1e5_m_per_s": 3.18, "resistivity_times_mean_free_path_1e-16_ohm_m2": 13.5, "spin_polarisation_of_current_percent": -22}, "ground_state": {"method": "r²SCAN", "program": "dft", "energy_above_hull_meV_per_atom": 81, "magnetic_order": "ferromagnetic"}, "notes_on_the_results": {"notes": ["The mean plasma frequency is 2.18 eV for the majority spin and 2.72 eV for the minority spin, which add in squares. In these sums the two spins have 0.32 and 0.29 states per eV and atom, with root-mean-square velocities of 2.75 and 3.61 × 10⁵ m/s. With one relaxation time, the current's spin polarisation is 22%, in favour of the minority spin."]}, "run_times": {"this_property": ["r²SCAN single point with band energies, 2 runs (6 atoms, 10×10×10 k-mesh, spin-polarised): 19 s (bands at 45 k-points) and 26 s (bands at 104 k-points) on 4 vCPUs (AMD EPYC).", "r²SCAN single point with band energies (6 atoms, 10×10×10 k-mesh, bands at 320 k-points, spin-polarised): 21 s on 16 vCPUs (AMD EPYC).", "BoltzTraP2, band interpolation and Boltzmann transport, 2 runs (6 atoms, 9 bands): 6 s (45 irreducible k-points) and 6 s (104 irreducible k-points) on 4 vCPUs (Intel Xeon).", "Together these used 9.4 vCPU-minutes."]}}